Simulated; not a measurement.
{"formula": "Na2CuSbS3", "space_group": "P2_1/c", "property": "relaxed structure and formation energy", "method": {"name": "r²SCAN", "program": "dft", "known_error": "On compounds other than oxides and halides in our tests, it missed measured formation enthalpies by 0.06 eV per atom and volumes by 1.6% on average. Its competing phases and elements may have used any of our builds. Put on one zero, their energies agreed within 0.13 meV per atom in nine of ten, but about one magnetic run in fifty ended in another state."}, "notes": ["A learned potential took the relaxation's first steps, and DFT finished it. No distortion of lower symmetry was looked for, except any that an order of spins or orbitals brings, so the crystal may be unstable against one.", "The values with spin–orbit coupling rest on a further run, with no atom moved. All the others leave it out.", "The hull is built from a list of measured and predicted phases of these elements, in the same method. Most of those were relaxed by a learned potential and then loosely by DFT, which in a few left the potential's cell as it was.", "In our tests the cohesive energies of 22 transition metals missed by 0.4 eV per atom on average, and a compound carries its elements' errors in proportion.", "A label such as Na1 counts that element's sites, in the structure's order.", "The formation energy is relative to bcc Na, fcc Cu, rhombohedral Sb and orthorhombic S₈.", "Our list of phases has no other structure of this formula, so none was compared.", "r²SCAN puts Cu's and Ag's filled d levels too high, so such a compound's gap is typically 0.6 to 1.1 eV too narrow, and can close."], "structure": {"cell": {"a": 5.852, "b": 16.945, "c": 7.035, "beta": 117.46}, "sites": [["Na", "4e", 0.0718, 0.1145, 0.1179], ["Na", "4e", 0.3446, 0.0392, 0.6926], ["Cu", "4e", 0.3934, 0.2154, 0.9064], ["Sb", "4e", 0.2442, 0.6731, 0.0184], ["S", "4e", 0.1591, 0.5557, 0.8048], ["S", "4e", 0.2078, 0.1979, 0.5476], ["S", "4e", 0.4169, 0.6125, 0.3719]], "relaxed_in": "r²SCAN", "before_relaxation": {"source": "a calculated one from the Materials Project", "space_group": "P2_1/c", "cell": {"a": 5.855, "b": 16.936, "c": 6.994, "beta": 117.29}, "sites": [["Na", "4e", 0.0666, 0.1132, 0.1191], ["Na", "4e", 0.345, 0.0384, 0.6915], ["Cu", "4e", 0.3828, 0.2136, 0.9004], ["Sb", "4e", 0.2436, 0.674, 0.0192], ["S", "4e", 0.1584, 0.5562, 0.8049], ["S", "4e", 0.2073, 0.1959, 0.5407], ["S", "4e", 0.4244, 0.6122, 0.374]]}}, "values": {"formation_energy_eV_per_atom": -0.825, "energy_above_hull_meV_per_atom": 0, "cohesive_energy_eV_per_atom": 3.32, "band_gap_eV": 1.53, "gap_is_direct": true, "least_direct_gap_eV": 1.53, "density_g_per_cm3": 3.51, "volume_Å3_per_atom": 22.11, "magnetic_order": "none", "formation_energy_with_spin_orbit_eV_per_atom": -0.822, "band_gap_with_spin_orbit_eV": 1.51, "least_direct_gap_with_spin_orbit_eV": 1.51, "dimensions_of_bonding": 3, "is_polar": false, "nearest_neighbours_Å": {"Cu–S": 2.26, "Sb–S": 2.4, "Na–S": 2.81}, "neighbours": {"Na1": "6 S at 2.82 to 3.37 Å and 1 Cu at 3.36 Å [NaS₆ octahedron, uneven bonds, angles 73 to 109°]", "Na2": "6 S at 2.81 to 2.99 Å [NaS₆ octahedron, angles 78 to 105°]", "Cu": "3 S (2 at 2.26 and 1 at 2.31 Å) and 1 Sb at 2.70 Å [CuS₃Sb, with angles of 87 to 120°]", "Sb": "3 S (1 at 2.40, 1 at 2.44 and 1 at 2.50 Å) and 1 Cu at 2.70 Å [SbS₃, with angles of 97, 99 and 100°]", "S1": "1 Sb at 2.40 Å and 5 Na at 2.82 to 3.11 Å", "S2": "2 Cu at 2.26 and 2.31 Å, 1 Sb at 2.50 Å and 3 Na (1 at 2.86, 1 at 3.09 and 1 at 3.37 Å)", "S3": "1 Cu at 2.26 Å, 1 Sb at 2.44 Å (Cu–S–Sb 103°) and 4 Na at 2.81 to 2.99 Å"}, "shortest_distances_of_other_pairs_Å": {"Na–Cu": 3.3, "Cu–Cu": 3.71, "Na–Sb": 3.76, "Na–Na": 3.82}, "lowest_mixture_of_other_formulas": [{"formula": "NaSbS2", "space_group": "C2/c", "share_of_atoms": 0.429, "formation_energy_eV_per_atom": -0.808, "structure_is_from": "the Materials Project"}, {"formula": "Na3Cu4S4", "space_group": "Pbam", "share_of_atoms": 0.393, "formation_energy_eV_per_atom": -0.756, "structure_is_from": "the Materials Project"}, {"formula": "Na3SbS3", "space_group": "I-43m", "share_of_atoms": 0.167, "formation_energy_eV_per_atom": -1.052, "structure_is_by_analogy": true}, {"formula": "Sb", "share_of_atoms": 0.012}], "energy_above_that_mixture_meV_per_atom": -7}, "measured": ["Measured: band gap 1.8 eV (monoclinic Na2CuSbS3 type, powder, diffuse reflectance spectroscopy)."], "notes_on_the_results": {"notes": ["Through its 6 S, Na1 shares edges with 6 Na, 2 Cu and 1 Sb, and corners with 6 Na (Na–S–Na 127 to 177°), 2 Cu and 4 Sb. Through its 6 S, Na2 shares edges with 8 Na, 1 Cu and 2 Sb, and corners with 4 Na (Na–S–Na 152 to 169°), 2 Cu and 2 Sb. Through its 3 S, Cu shares edges with 3 Na, and corners with 4 Na, 2 Cu (Cu–S–Cu 109°) and 3 Sb. Through its 3 S, Sb shares edges with 3 Na, and corners with 6 Na and 3 Cu.", "The relaxed crystal is itself among the listed phases, one from the Materials Project, and the Materials Project or the COD lists a sample in its space group.", "No moments survive from a start with parallel spins.", "The band gap is direct, at the zone-boundary point k = (0.5, 0, 0). The valence bands are as high at the zone-boundary point k = (0.5, 0.5, −0.5), to within 0.01 eV. Here k is in the reciprocal axes of the conventional cell."]}, "run_times": {"relaxation_and_ground_state": ["The learned potential PET-MAD, first guess at the structure, which DFT may not use (28 atoms): 14 s on 4 vCPUs (AMD EPYC).", "r²SCAN single point, 2 runs (28 atoms): 14 s (20 k-points, spin-polarised) and 18 s (84 k-points) on 16 vCPUs (AMD EPYC).", "r²SCAN single point (28 atoms, 10 k-points): 14 s on 4 vCPUs (AMD EPYC).", "r²SCAN relaxation (28 atoms, 20 k-points, 8 steps): 24 s on 16 vCPUs (AMD EPYC).", "r²SCAN single point with band energies, 2 runs (28 atoms, 16 k-points): 14 s (bands at 21 k-points) and 23 s (bands at 53 k-points) on 16 vCPUs (AMD EPYC).", "r²SCAN+SOC single point with band energies (28 atoms, 10 k-points, bands at 11 k-points): 23 s on 16 vCPUs (AMD EPYC).", "Together these used 33 vCPU-minutes."]}}